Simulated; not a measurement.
{"formula": "Sc9ZrAl2", "space_group": "P4/mmm", "property": "a calculation that gave no result", "of": {"calculation": "magnetocrystalline anisotropy", "settings": {"functional": "r2SCAN", "self-consistent": false}}, "method": {"name": "magnetocrystalline anisotropy, for the crystal as relaxed in r²SCAN", "program": "dft"}, "notes": ["The remaining notes are on the crystal's structure and ground state.", "r²SCAN can give a metal moments that are too large, or that the real one lacks, and can choose the wrong order."], "structure": {"cell": {"a": 4.496, "c": 13.483}, "sites": [["Sc", "1a", 0, 0, 0], ["Sc", "2e", 0, 0.5, 0.5], ["Sc", "2g", 0, 0, 0.3396], ["Sc", "4i", 0, 0.5, 0.1717], ["Zr", "1c", 0.5, 0.5, 0], ["Al", "2h", 0.5, 0.5, 0.3368]], "relaxed_in": "r²SCAN", "starting_structure": "a calculated one from the Alexandria database"}, "ground_state": {"method": "r²SCAN", "program": "dft", "energy_above_hull_meV_per_atom": 58, "magnetic_order": "antiferromagnetic"}, "notes_on_the_results": {"notes": ["The anisotropy is not settled, since the spins' response to spin–orbit coupling could not be solved."]}, "run_times": {"this_calculation": ["r²SCAN single point with force-theorem magnetic anisotropy, stopped by an error (12 atoms, 144 k-points, spin-polarised): 84 s on 16 vCPUs (AMD EPYC)."]}}